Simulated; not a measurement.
{"material": "ZrSeS on WSTe", "family": "stacked monolayers of transition-metal dichalcogenides", "design": {"first": "WSTe", "second": "ZrSeS"}, "what": "The band offsets of one monolayer on another. The barrier for an electron is the second sheet's conduction edge less the first's, and for a hole the first's valence edge less the second's. Where a sheet's two faces are of different elements, the one named last faces the other sheet. A polar sheet's free structure may be given either way up. No sheet's stability was tested. Structures are Cartesian, in Å.", "method": "Each free sheet is relaxed in r²SCAN+rVV10 within its structure type, after a rough relaxation in PBEsol. Its band edges against the vacuum are HSE06's, with r²SCAN's shift by spin–orbit coupling. A slightly strained common cell, relaxed in r²SCAN+rVV10, adds the dipole that joining makes. It stands for a twisted or incommensurate stack, on which the spacing and binding depend. The sheets' mixing of states and screening of each other are left out, as are excitons, and an alloy is one ordered cell. All is in VASP, without spin polarisation.", "check_against_measurements": {"summary": "Five measured barriers for electrons, all between dichalcogenides of Mo, W or Pt, were missed by 0.07 eV on average, and the difference between two that share a sheet by 0.13 eV, against 0.29 for predicting no change. Three are differences of excitons' energies that neglect their binding, so are probably too small (Baranowski 2017, Catanzaro 2023, Zhao 2024), one is converted from a valence offset (Li 2021, with Goryca 2019's gaps), and the only one from tunnelling spectra was missed by 0.26 eV (Zhang 2025). No polar sheet, no sheet of Zr, Hf or Pd, and no gap or binding energy was checked.", "properties": {"barrier for electrons": {"bar": "missed, with only five measured junctions and four independent changes, where it asks for six of each (their error in a change was 0.13 eV, against 0.29 for predicting none)", "least_change_taken_as_resolved": "0.3 eV"}}, "failed": {"barrier for holes": "an error in a change of 1.12 eV, against a bar of 0.35 and 1.07 for predicting no change, mostly through three doubtful measurements among nine"}}, "caution": "Some of these results are doubtful; see the notes after them.", "first": {"name": "WSTe", "formula": "WTeS", "structure_type": "trigonal prisms, like MoS₂", "edges_against_the_facing_vacuum_eV": {"r2SCAN": {"valence": -4.419, "conduction": -3.064}, "HSE06": {"valence": -4.64, "conduction": -2.903}, "HSE06_with_spin_orbit_shift": {"valence": -4.597, "conduction": -2.948}}, "edges_in_this_cell's_zone": ["0.06 Å⁻¹ from Γ", "K"], "gap_eV": 1.649, "least_direct_gap_eV": 1.746, "vacuum_rise_from_far_to_facing_side_eV": -1.481, "before_relaxing": {"symbols": ["S", "W", "Te"], "cell": [[3.1702, 0.0, 0.0], [-1.5851, 2.745474, 0.0], [0.0, 0.0, 17.635568]], "positions": [[0.0, 1.830316, 7.0], [0.0, 0.0, 8.583144], [0.0, 1.830316, 10.635568]]}, "relaxed": {"symbols": ["S", "W", "Te"], "cell": [[3.349885, 0.0, 0.0], [-1.674943, 2.901086, 0.0], [0.0, 0.0, 17.371237]], "positions": [[-0.0, 1.934057, 7.0], [-0.0, 0.0, 8.476005], [-0.0, 1.934057, 10.371237]]}}, "second": {"name": "ZrSeS", "formula": "ZrSeS", "structure_type": "octahedra, like CdI₂", "edges_against_the_facing_vacuum_eV": {"r2SCAN": {"valence": -6.17, "conduction": -5.092}, "HSE06": {"valence": -6.421, "conduction": -4.932}, "HSE06_with_spin_orbit_shift": {"valence": -6.305, "conduction": -4.929}}, "edges_in_this_cell's_zone": ["Γ", "M"], "gap_eV": 1.376, "least_direct_gap_eV": 1.981, "vacuum_rise_from_far_to_facing_side_eV": -0.084, "before_relaxing": {"symbols": ["S", "Zr", "Se"], "cell": [[3.6751, 0.0, 0.0], [-1.83755, 3.18273, 0.0], [0.0, 0.0, 17.151943]], "positions": [[-0.0, 2.12182, 7.0], [0.0, 0.0, 8.450097], [1.83755, 1.06091, 10.151943]]}, "relaxed": {"symbols": ["S", "Zr", "Se"], "cell": [[3.73564, 0.0, 0.0], [-1.86782, 3.235159, 0.0], [0.0, 0.0, 17.006284]], "positions": [[-0.0, 2.156773, 7.0], [-0.0, 0.0, 8.38677], [1.86782, 1.078386, 10.006284]]}}, "alignment": "type III by the free sheets, with the conduction edge of ZrSeS 0.33 eV below the valence edge of WSTe. The dipole would part those edges by 0.26 eV, but it includes electrons that cross between the sheets, which can't open a gap", "barriers_from_first_into_second_eV": {"electron": -1.386, "hole": 1.113}, "stack": {"principal_strains": [[-0.0082, -0.0082], [0.0084, 0.0084]], "spacing_A": 3.577, "rigid_binding_meV_per_A2": 16.58, "rise_of_second_sheet_by_the_dipole_eV": 0.595, "before_relaxing": {"symbols": ["S", "W", "Te", "S", "W", "Te", "S", "W", "Te", "S", "W", "Te", "S", "W", "Te", "S", "W", "Te", "S", "W", "Te", "S", "W", "Te", "S", "W", "Te", "S", "Zr", "Se", "S", "Zr", "Se", "S", "Zr", "Se", "S", "Zr", "Se", "S", "Zr", "Se", "S", "Zr", "Se", "S", "Zr", "Se"], "cell": [[9.966961, 0.0, 0.0], [-4.983481, 8.631642, 0.0], [0.0, 0.0, 23.869521]], "positions": [[0.0, 1.918142, 7.0], [0.0, 0.0, 8.476005], [0.0, 1.918142, 10.371237], [-1.66116, 4.795356, 7.0], [-1.66116, 2.877214, 8.476005], [-1.66116, 4.795356, 10.371237], [-3.322321, 7.67257, 7.0], [-3.322321, 5.754428, 8.476005], [-3.322321, 7.67257, 10.371237], [3.32232, 1.918142, 7.0], [3.32232, 0.0, 8.476005], [3.32232, 1.918142, 10.371237], [1.66116, 4.795356, 7.0], [1.66116, 2.877214, 8.476005], [1.66116, 4.795356, 10.371237], [-1e-06, 7.67257, 7.0], [-1e-06, 5.754428, 8.476005], [-1e-06, 7.67257, 10.371237], [6.64464, 1.918142, 7.0], [6.64464, 0.0, 8.476005], [6.64464, 1.918142, 10.371237], [4.98348, 4.795356, 7.0], [4.98348, 2.877214, 8.476005], [4.98348, 4.795356, 10.371237], [3.32232, 7.67257, 7.0], [3.32232, 5.754428, 8.476005], [3.32232, 7.67257, 10.371237], [6.005406, 0.992061, 13.863237], [7.429257, 2.636183, 15.250007], [5.29348, 3.047214, 16.869521], [3.157702, 3.458244, 13.863237], [4.581554, 5.102367, 15.250007], [2.445777, 5.513398, 16.869521], [-2.537704, 8.390611, 13.863237], [3.869629, 1.403092, 15.250007], [1.733852, 1.814122, 16.869521], [0.309999, 5.924428, 13.863237], [1.733851, 7.56855, 15.250007], [-0.401926, 7.979581, 16.869521], [-0.401926, 2.225153, 13.863237], [1.021925, 3.869275, 15.250007], [-1.113852, 4.280306, 16.869521], [3.869628, 7.157519, 13.863237], [0.31, 0.17, 15.250007], [8.141183, 0.581031, 16.869521], [6.717331, 4.691336, 13.863237], [-1.825778, 6.335458, 15.250007], [6.005406, 6.746489, 16.869521]]}, "relaxed": {"symbols": ["S", "W", "Te", "S", "W", "Te", "S", "W", "Te", "S", "W", "Te", "S", "W", "Te", "S", "W", "Te", "S", "W", "Te", "S", "W", "Te", "S", "W", "Te", "S", "Zr", "Se", "S", "Zr", "Se", "S", "Zr", "Se", "S", "Zr", "Se", "S", "Zr", "Se", "S", "Zr", "Se", "S", "Zr", "Se"], "cell": [[9.966961, 0.0, 0.0], [-4.983481, 8.631642, 0.0], [0.0, 0.0, 23.955379]], "positions": [[0.001175, 1.918614, 7.0], [-0.000294, -0.001445, 8.480411], [0.003444, 1.915613, 10.386293], [-1.659987, 4.796405, 7.002659], [-1.659775, 2.878349, 8.482753], [-1.657442, 4.794531, 10.39928], [-3.321674, 7.670561, 7.00151], [6.644762, 5.751457, 8.486133], [-3.326572, 7.668406, 10.394039], [3.323086, 1.917228, 7.001994], [3.321077, -0.001667, 8.486113], [3.322728, 1.914881, 10.397272], [1.660927, 4.795979, 7.002438], [1.663795, 2.877611, 8.483708], [1.662557, 4.795136, 10.398994], [-0.000869, 7.672225, 7.002985], [0.001604, 5.755598, 8.488313], [-0.001397, 7.674739, 10.400965], [6.644267, 1.919335, 7.001274], [6.642027, 0.002347, 8.484061], [6.647563, 1.922284, 10.393826], [4.983235, 4.795108, 7.002165], [4.983053, 2.8776, 8.48536], [4.981275, 4.795749, 10.398029], [3.320512, 7.672355, 7.000517], [3.321784, 5.754451, 8.484595], [3.318744, 7.676423, 10.389398], [6.002999, 0.988185, 13.973764], [7.429678, 2.638009, 15.352352], [5.294361, 3.047727, 16.953977], [3.155656, 3.458358, 13.968791], [4.58181, 5.101738, 15.353622], [2.444592, 5.513071, 16.954945], [-2.534126, 8.394469, 13.971571], [3.868826, 1.402817, 15.35259], [1.734863, 1.814014, 16.95485], [0.308836, 5.923449, 13.965205], [1.731415, 7.56752, 15.352264], [-0.402114, 7.978521, 16.954449], [-0.406887, 2.22779, 13.98046], [1.022518, 3.870358, 15.352886], [-1.114029, 4.281838, 16.955133], [3.87467, 7.154054, 13.978626], [0.30989, 0.168885, 15.355574], [8.140141, 0.580499, 16.954101], [6.718381, 4.693953, 13.968243], [-1.824598, 6.336171, 15.350765], [6.006583, 6.746452, 16.955379]]}}, "notes_on_the_results": {"warnings": ["Whatever its alignment is said to be, the junction has next to no gap, by HSE06's or r²SCAN's edges or at the k-points of the strained stack. Electrons can then cross between the sheets, which the stack's coarse k-mesh counts badly, so the dipole, the barriers and the type of alignment are unreliable."]}, "run_times": ["r²SCAN+rVV10 relaxation of a free sheet in VASP, on 10×10 k-points (3 atoms): 247 s on 16 vCPUs (Intel Xeon).", "r²SCAN and HSE06 bands of a free sheet in VASP, on 18×18 k-points (3 atoms): 421 s on 16 vCPUs (AMD EPYC).", "r²SCAN bands of a free sheet with spin–orbit coupling in VASP, on 36×36 k-points (3 atoms): 406 s on 16 vCPUs (Intel Xeon).", "r²SCAN+rVV10 relaxation of a free sheet in VASP, on 9×9 k-points (3 atoms): 398 s on 16 vCPUs (AMD EPYC).", "r²SCAN and HSE06 bands of a free sheet in VASP, on 12×12 k-points (3 atoms): 125 s on 16 vCPUs (Intel Xeon).", "r²SCAN bands of a free sheet with spin–orbit coupling in VASP, on 24×24 k-points (3 atoms): 272 s on 16 vCPUs (AMD EPYC).", "r²SCAN+rVV10 search for the stack's spacing in VASP, on 3×3 k-points (48 atoms): 2,405 s on 16 vCPUs (AMD EPYC).", "r²SCAN+rVV10 relaxation of the stack in VASP, on 3×3 k-points (48 atoms): 3,051 s on 16 vCPUs (AMD EPYC).", "r²SCAN+rVV10 energy and dipole of the stack in VASP, on 3×3 k-points (48 atoms): 1,197 s on 16 vCPUs (AMD EPYC).", "r²SCAN+rVV10 energy and dipole of the stack's lower sheet in VASP, on 3×3 k-points (27 atoms): 600 s on 16 vCPUs (AMD EPYC).", "r²SCAN+rVV10 energy and dipole of the stack's upper sheet in VASP, on 3×3 k-points (21 atoms): 486 s on 16 vCPUs (Intel Xeon)."]}